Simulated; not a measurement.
{"formula": "NdNi2In", "space_group": "Pmma", "property": "Bader charges", "method": {"name": "r²SCAN, with Bader's analysis of the density", "program": "our DFT code", "known_error": "In our tests on ten compounds of lanthanides with 4f in the core, our DFT code's charge on the lanthanide was 0.03 to 0.08 e higher than VASP's, and no other element's differed by more."}, "notes": ["Sites are numbered by element in the order of the structure's list, and are given only where an element's atoms differ by 0.05 e or more.", "A Bader charge is not an oxidation state: in a salt it's usually smaller, and in an alloy it also counts how the atoms share the space.", "Our own script averages the atoms' charges, and gives any maximum of the density on a bond between two like atoms of a non-metal or metalloid to those atoms.", "Electrons between the atoms, as in an electride, count as an atom's unless the density has a maximum there.", "The remaining notes are on the crystal's structure and ground state.", "Nd is calculated as trivalent, with its 4f electrons held in the core, so their moment and levels are left out. Its PAW file is pslibrary's, regenerated with an added f projector that was set by agreement with VASP."], "structure": {"cell": {"a": 5.172, "b": 4.051, "c": 7.104}, "sites": [["Nd", "2e", 0.25, 0, 0.2748], ["Ni", "2b", 0, 0.5, 0], ["Ni", "2e", 0.25, 0, 0.895], ["In", "2f", 0.25, 0.5, 0.6603]], "relaxed_in": "r²SCAN", "starting_structure": "a calculated one from the Materials Project"}, "values": {"mean_charges_e": {"Nd": 1.37, "Ni": -0.48, "In": -0.4}, "charges_of_unlike_sites_e": {"Ni1": -0.44, "Ni2": -0.53}, "mean_basin_volumes_Å3": {"Nd": 20.4, "Ni": 14.3, "In": 25.5}}, "ground_state": {"method": "r²SCAN", "program": "our DFT code", "energy_above_hull_meV_per_atom": 0, "magnetic_order_without_4f_moments": "none"}, "run_times": {"this_property": ["Our DFT code, r²SCAN single point with Bader charges (8 atoms, 560 k-points): 48 s on 4 vCPUs (AMD EPYC)."]}}